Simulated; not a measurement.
{"formula": "Y5Rh2In4", "space_group": "Pbam", "property": "orbital make-up of the electronic states", "method": {"name": "r²SCAN, with Löwdin's projections of the states", "program": "our DFT code", "known_error": "In our tests on 61 crystals, our DFT code and VASP agreed within 0.05 eV on a centre and 1 point on a share nine times in ten, but another choice of orbitals often changes a share by 10 to 60% of itself, and typically moves a centre by 0.1 eV, or by 0.3 for an early metal's d and 0.7 for a metal's p."}, "notes": ["Our DFT code projects the states on free atoms' orbitals, made orthogonal by Löwdin's method, and our own script averages over energy, so counts and shares are approximate.", "A shell's centre is the mean energy of the middle 80% of its filled states, over all its element's atoms, and its marks are the means around their 10% and 90% points. Its count includes its share of the bonds, so a formally empty shell has one too.", "Energies are from the Fermi level, and states are counted down to −12 eV, or −17 for Y 4d, In 5s and In 5p. A shell may have gaps between its marks, so its centre is a mean and needn't be a level. Weight in a distant band can pull a mark far out, and the centre too.", "Densities of states are of both spins, and are converged to about 5%, except beside narrow peaks and in dips. Those at the Fermi level are averaged over about 0.1 eV, so beside a steep edge they take in its tail.", "The rest of the states lies in shells that aren't named, such as most elements' outer s, or in no orbital, as between the atoms. Most metals' empty p shells aren't projected on, so their neighbours' counts and shares take in part of that weight.", "The d shell of Y is wide enough to take in part of the neighbours' states, so its weight in the filled states and at the Fermi level can be too high.", "These states are calculated without spin–orbit coupling, which would split In 5p."], "structure": {"cell": {"a": 8.023, "b": 18.176, "c": 3.626}, "sites": [["Y", "2a", 0, 0, 0], ["Y", "4g", 0.1157, 0.4124, 0], ["Y", "4g", 0.245, 0.2211, 0], ["Rh", "4h", 0.0196, 0.3052, 0.5], ["In", "4h", 0.0713, 0.8494, 0.5], ["In", "4h", 0.2082, 0.5691, 0.5]], "relaxed_in": "r²SCAN", "starting_structure": "a calculated one from the Materials Cloud three-dimensional crystals database, as copied in the data set Massive Atomic Diversity"}, "values": {"filled_shells": {"Y 4d": {"electrons_per_atom": 2.0, "centre_eV": -2.03, "lower_mark_eV": -5.1, "upper_mark_eV": -0.4}, "Rh 4d": {"electrons_per_atom": 8.4, "centre_eV": -2.34, "lower_mark_eV": -3.1, "upper_mark_eV": -1.2}, "In 5s": {"electrons_per_atom": 1.2, "centre_eV": -5.76, "lower_mark_eV": -7.2, "upper_mark_eV": -2.7}, "In 5p": {"electrons_per_atom": 2.3, "centre_eV": -2.07, "lower_mark_eV": -4.9, "upper_mark_eV": -0.5}}, "states_at_the_fermi_level_per_eV_per_atom": 0.52, "mean_states_per_eV_per_atom_in_ranges_from_the_fermi_level": {"−1.5 to 0 eV": 0.69, "−0.3 to 0 eV": 0.51, "0 to 0.3 eV": 0.51, "0 to 1.5 eV": 0.52}, "shares_at_the_fermi_level_percent": {"Y 4d": 51, "In 5p": 29, "Rh 4d": 9, "In 5s": 2, "the rest": 8}, "states_at_the_fermi_level_per_eV_per_atom_of_its_element": {"Y 4d": 0.59, "Rh 4d": 0.27, "In 5s": 0.03, "In 5p": 0.42}}, "ground_state": {"method": "r²SCAN", "program": "our DFT code", "energy_above_hull_meV_per_atom": 0, "magnetic_order": "none"}, "notes_on_the_results": {"notes": ["Within 1.5 eV of the Fermi level the density of states, per eV and atom and averaged over about 0.1 eV, is highest (0.84) at −1.05 eV. Within 1.5 eV of the Fermi level it is lowest (0.39) at +1.10 eV."]}, "run_times": {"this_property": ["Our DFT code, r²SCAN single point with density of states (22 atoms, 150 k-points, 576-point k-mesh for the density of states): 96 s on 16 vCPUs (AMD EPYC)."]}}